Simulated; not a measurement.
{"material": "monolayer GaTe on TaSe₂", "family": "contacts to monolayer semiconductors", "design": {"channel": "GaTe", "contact": "TaSe2", "face": null}, "system": "monolayer GaTe on TaSe₂", "channel": "GaTe", "contact": "TaSe₂", "contact_structure": "2H", "contact_face": "(0001)", "method": "One unstrained sheet on a slab of the contact, relaxed in r²SCAN+rVV10 by our DFT code, with 0.1 eV of Gaussian smearing, from a structure that the learned potential PET-MAD had chosen and relaxed. The free sheet's HSE06 band edges, with spin–orbit shifts from r²SCAN in VASP, are placed by the electrostatic potential at the sheet's innermost atoms. The values are the cells' weighted mean.", "check_against_measurements": {"summary": "Against published spectra of 18 monolayers on clean conductors (such as those of Bruix et al.), hole barriers were 0.20 eV off (root mean square, and 0.64 at worst), and the change from one channel to another 0.13 eV off, while three monolayer transistors' electron barriers (Xing et al. and Liu et al.) were 0.16 to 0.63 eV under the calculated ones. The change from one contact to another is much less sure: in those spectra it was 0.23 eV off, no better than predicting no change (0.20), and in devices, mostly of thicker flakes that were calculated as one sheet, it was 0.34 eV off against 0.42, a gain that rests on one laboratory's series, with only 5 of 14 large calculated changes measured at half their size or more. One more measured contact gave no result, as its relaxation didn't settle. A later comparison, with one spectrum each of MoSSe, WSSe, PtTe₂, phosphorene, arsenene and PbI₂ (such as that of Sakano et al.), was worse: their hole barriers were 0.38 eV off (0.73 for phosphorene), and a change of channel 0.41 eV, against 0.73 for predicting none. Beyond those, only the dichalcogenides of Mo and W, PtSe₂, InSe and GaSe were compared. The other properties, the metallic compounds and most of the other contacts weren't.", "properties": {"electron barrier": {"bar": "missed, with an error of 0.23 eV in a change of contact in spectra, against 0.20 for predicting no change, though it met the bar in devices and, over all the spectra, for a change of channel", "least_change_taken_as_resolved": "0.45 eV"}, "hole barrier": {"bar": "missed, with an error of 0.23 eV in a change of contact in spectra, against 0.20 for predicting no change, though it met the bar in devices and, over all the spectra, for a change of channel", "least_change_taken_as_resolved": "0.45 eV"}}, "failed": {"a barrier's change between two contacts, against spectra": "an error in a change of 0.23 eV, against a bar of 0.40 and 0.20 for predicting no change, though it beat that against devices"}}, "limits": "This is an ideal, clean and static contact to an undoped sheet, unlike a metal that is evaporated straight onto one. The free sheet's edges are moved rigidly, which leaves out the contact's screening of the gap and the mixing of their states. Barriers read from transistors can be far lower. Only pure Fe, Co and Ni have spin, and no charge density wave is looked for, though a contact's free top layer can relax into one. The sheet can shift one thin slab's work function by up to about 0.3 eV.", "definitions": "The electron barrier is the sheet's conduction edge less the Fermi level, and the hole barrier the Fermi level less its valence edge. The spacing is between the two facing planes of atoms. The work of separation parts the two without letting either relax.", "free_sheet": {"structure": "GaSe type", "lattice_A": [4.064, 4.064], "ionisation_energy_eV": 5.626, "electron_affinity_eV": 3.504}, "values": {"electron_barrier_eV": 1.664, "hole_barrier_eV": 0.459, "work_function_of_slab_underside_eV": 5.619, "vacuum_level_change_on_adding_sheet_eV": -0.463, "rigid_work_of_separation_J_per_m2": 0.256, "spacing_between_outer_planes_A": 3.568}, "cells": [{"contact_thickness": "2 layers", "contact_strains": [0.0197, 0.0197], "area_A2": 42.91, "weight": 0.507, "values": {"electron_barrier_eV": 1.758, "hole_barrier_eV": 0.365, "work_function_of_slab_underside_eV": 5.677, "vacuum_level_change_on_adding_sheet_eV": -0.427, "rigid_work_of_separation_J_per_m2": 0.243, "spacing_between_outer_planes_A": 3.601}, "largest_force_eV_per_A": 0.025, "structure_from_learned_potential": {"cell_A": [[-0.0, 7.039, 0.0], [-6.096, -3.519, 0.0], [0.0, 0.0, 32.26]], "symbols": ["Ga", "Ga", "Te", "Te", "Ga", "Ga", "Te", "Te", "Ga", "Ga", "Te", "Te", "Se", "Se", "Se", "Se", "Ta", "Ta", "Ta", "Ta", "Se", "Se", "Se", "Se", "Se", "Se", "Se", "Se", "Ta", "Ta", "Ta", "Ta", "Se", "Se", "Se", "Se"], "positions_A": [[-9.67, 0.436, 23.974], [-9.666, 0.432, 21.544], [-9.665, 2.783, 25.249], [-9.679, 2.79, 20.301], [-5.612, 0.438, 23.996], [-5.61, 0.434, 21.572], [-5.608, 2.79, 25.255], [-5.596, 2.764, 20.292], [-7.637, 3.96, 23.969], [-7.631, 3.956, 21.537], [-7.644, 6.299, 25.26], [-7.628, 6.307, 20.285], [0.015, 3.555, 16.778], [-3.05, 1.787, 16.776], [-0.004, 0.046, 16.741], [-3.039, -1.735, 16.768], [-1.026, 1.819, 15.128], [-4.062, 0.031, 15.131], [-1.02, 5.288, 15.127], [-4.039, 3.547, 15.126], [0.008, 3.554, 13.49], [-3.046, 1.789, 13.491], [0.002, 0.035, 13.509], [-3.045, -1.724, 13.492], [-5.08, -1.76, 10.271], [-2.032, 0.0, 10.271], [-5.08, 1.76, 10.271], [-2.032, 3.519, 10.271], [-1.016, 1.76, 8.645], [-4.064, 0.0, 8.645], [-1.016, 5.279, 8.645], [-4.064, 3.519, 8.645], [-5.08, -1.76, 7.0], [-2.032, 0.0, 7.0], [-5.08, 1.76, 7.0], [-2.032, 3.519, 7.0]]}, "structure_after_dft": {"cell_A": [[-0.0, 7.039, 0.0], [-6.096, -3.519, 0.0], [0.0, 0.0, 32.26]], "symbols": ["Ga", "Ga", "Te", "Te", "Ga", "Ga", "Te", "Te", "Ga", "Ga", "Te", "Te", "Se", "Se", "Se", "Se", "Ta", "Ta", "Ta", "Ta", "Se", "Se", "Se", "Se", "Se", "Se", "Se", "Se", "Ta", "Ta", "Ta", "Ta", "Se", "Se", "Se", "Se"], "positions_A": [[-9.669, 0.435, 23.985], [-9.67, 0.435, 21.555], [-9.668, 2.782, 25.246], [-9.684, 2.793, 20.312], [-5.614, 0.433, 24.002], [-5.617, 0.436, 21.578], [-5.607, 2.786, 25.248], [-5.605, 2.77, 20.306], [-7.638, 3.959, 23.983], [-7.637, 3.96, 21.553], [-7.645, 6.298, 25.257], [-7.636, 6.307, 20.292], [0.03, 3.545, 16.734], [-3.055, 1.763, 16.732], [-0.002, 0.036, 16.63], [-3.048, -1.726, 16.714], [-1.061, 1.875, 15.063], [-4.061, 0.026, 15.064], [-1.048, 5.217, 15.06], [-3.966, 3.534, 15.061], [0.028, 3.54, 13.402], [-3.051, 1.762, 13.406], [0.004, 0.026, 13.484], [-3.052, -1.719, 13.411], [-5.08, -1.76, 10.337], [-2.032, 0.0, 10.337], [-5.08, 1.76, 10.337], [-2.032, 3.519, 10.337], [-1.016, 1.76, 8.704], [-4.064, 0.0, 8.704], [-1.016, 5.279, 8.704], [-4.064, 3.519, 8.704], [-5.08, -1.76, 7.058], [-2.032, 0.0, 7.058], [-5.08, 1.76, 7.058], [-2.032, 3.519, 7.058]]}}, {"contact_thickness": "2 layers", "contact_strains": [-0.0203, -0.0203], "area_A2": 128.72, "weight": 0.492, "values": {"electron_barrier_eV": 1.567, "hole_barrier_eV": 0.555, "work_function_of_slab_underside_eV": 5.561, "vacuum_level_change_on_adding_sheet_eV": -0.5, "rigid_work_of_separation_J_per_m2": 0.269, "spacing_between_outer_planes_A": 3.535}, "largest_force_eV_per_A": 0.027, "structure_from_learned_potential": {"cell_A": [[12.192, 0.0, 0.0], [-6.096, 10.558, 0.0], [0.0, 0.0, 32.475]], "symbols": ["Ga", "Ga", "Te", "Te", "Ga", "Ga", "Te", "Te", "Ga", "Ga", "Te", "Te", "Ga", "Ga", "Te", "Te", "Ga", "Ga", "Te", "Te", "Ga", "Ga", "Te", "Te", "Ga", "Ga", "Te", "Te", "Ga", "Ga", "Te", "Te", "Ga", "Ga", "Te", "Te", "Se", "Se", "Se", "Se", "Se", "Se", "Se", "Se", "Se", "Se", "Se", "Se", "Se", "Ta", "Ta", "Ta", "Ta", "Ta", "Ta", "Ta", "Ta", "Ta", "Ta", "Ta", "Ta", "Ta", "Se", "Se", "Se", "Se", "Se", "Se", "Se", "Se", "Se", "Se", "Se", "Se", "Se", "Se", "Se", "Se", "Se", "Se", "Se", "Se", "Se", "Se", "Se", "Se", "Se", "Se", "Ta", "Ta", "Ta", "Ta", "Ta", "Ta", "Ta", "Ta", "Ta", "Ta", "Ta", "Ta", "Ta", "Se", "Se", "Se", "Se", "Se", "Se", "Se", "Se", "Se", "Se", "Se", "Se", "Se"], "positions_A": [[6.189, 10.28, 24.205], [6.19, 10.278, 21.779], [6.188, 12.63, 25.471], [6.184, 12.614, 20.509], [4.157, 13.803, 24.193], [4.154, 13.796, 21.767], [4.156, 16.155, 25.453], [4.146, 16.143, 20.513], [2.12, 17.33, 24.184], [2.118, 17.332, 21.757], [2.135, 19.671, 25.466], [2.128, 19.684, 20.506], [10.261, 10.282, 24.183], [10.266, 10.284, 21.755], [10.261, 12.628, 25.46], [10.263, 12.627, 20.492], [8.221, 13.791, 24.189], [8.222, 13.783, 21.762], [8.216, 16.14, 25.459], [8.229, 16.122, 20.5], [6.191, 17.318, 24.173], [6.197, 17.31, 21.745], [6.196, 19.662, 25.454], [6.216, 19.667, 20.51], [14.327, 10.286, 24.196], [14.335, 10.283, 21.77], [14.316, 12.633, 25.467], [14.324, 12.623, 20.497], [12.288, 13.804, 24.179], [12.291, 13.801, 21.751], [12.285, 16.149, 25.458], [12.28, 16.153, 20.498], [10.246, 17.318, 24.19], [10.25, 17.313, 21.764], [10.254, 19.66, 25.475], [10.266, 19.66, 20.506], [-0.112, 0.012, 16.996], [3.161, 0.815, 16.982], [0.826, 3.283, 16.978], [-1.509, 5.712, 16.925], [-3.859, 8.118, 16.954], [6.441, 1.638, 16.992], [4.101, 4.088, 16.992], [1.744, 6.533, 16.955], [-0.603, 8.94, 16.938], [9.744, 2.466, 16.983], [7.405, 4.889, 16.974], [5.041, 7.327, 16.988], [2.682, 9.768, 16.987], [1.281, 1.37, 15.302], [4.564, 2.187, 15.307], [2.233, 4.623, 15.289], [-0.11, 7.063, 15.243], [-2.478, 9.498, 15.269], [7.853, 2.984, 15.3], [5.51, 5.431, 15.302], [3.171, 7.881, 15.292], [0.821, 10.313, 15.288], [-1.049, 3.794, 15.274], [-3.406, 6.234, 15.26], [6.44, 8.682, 15.296], [10.2, 0.558, 15.308], [-0.123, 0.021, 13.621], [3.157, 0.847, 13.613], [0.83, 3.263, 13.607], [-1.524, 5.693, 13.583], [-3.882, 8.141, 13.596], [6.437, 1.65, 13.618], [4.107, 4.079, 13.617], [1.778, 6.518, 13.594], [-0.589, 8.971, 13.59], [9.723, 2.444, 13.613], [7.374, 4.874, 13.607], [5.042, 7.325, 13.616], [2.699, 9.774, 13.614], [-0.469, 1.895, 10.368], [2.813, 2.707, 10.368], [0.469, 5.144, 10.368], [-1.876, 7.58, 10.368], [-4.22, 10.017, 10.368], [6.096, 3.519, 10.368], [3.751, 5.956, 10.368], [1.407, 8.392, 10.368], [5.158, 0.271, 10.368], [9.378, 4.332, 10.368], [7.034, 6.768, 10.368], [4.689, 9.205, 10.368], [8.44, 1.083, 10.368], [1.407, 1.354, 8.691], [4.689, 2.166, 8.691], [2.344, 4.602, 8.691], [0.0, 7.039, 8.691], [-2.344, 9.475, 8.691], [7.971, 2.978, 8.691], [5.627, 5.414, 8.691], [3.282, 7.851, 8.691], [0.938, 10.288, 8.691], [-0.938, 3.79, 8.691], [-3.282, 6.227, 8.691], [6.565, 8.663, 8.691], [10.316, 0.541, 8.691], [-0.469, 1.895, 7.0], [2.813, 2.707, 7.0], [0.469, 5.144, 7.0], [-1.876, 7.58, 7.0], [-4.22, 10.017, 7.0], [6.096, 3.519, 7.0], [3.751, 5.956, 7.0], [1.407, 8.392, 7.0], [5.158, 0.271, 7.0], [9.378, 4.332, 7.0], [7.034, 6.768, 7.0], [4.689, 9.205, 7.0], [8.44, 1.083, 7.0]]}, "structure_after_dft": {"cell_A": [[12.192, 0.0, 0.0], [-6.096, 10.558, 0.0], [0.0, 0.0, 32.475]], "symbols": ["Ga", "Ga", "Te", "Te", "Ga", "Ga", "Te", "Te", "Ga", "Ga", "Te", "Te", "Ga", "Ga", "Te", "Te", "Ga", "Ga", "Te", "Te", "Ga", "Ga", "Te", "Te", "Ga", "Ga", "Te", "Te", "Ga", "Ga", "Te", "Te", "Ga", "Ga", "Te", "Te", "Se", "Se", "Se", "Se", "Se", "Se", "Se", "Se", "Se", "Se", "Se", "Se", "Se", "Ta", "Ta", "Ta", "Ta", "Ta", "Ta", "Ta", "Ta", "Ta", "Ta", "Ta", "Ta", "Ta", "Se", "Se", "Se", "Se", "Se", "Se", "Se", "Se", "Se", "Se", "Se", "Se", "Se", "Se", "Se", "Se", "Se", "Se", "Se", "Se", "Se", "Se", "Se", "Se", "Se", "Se", "Ta", "Ta", "Ta", "Ta", "Ta", "Ta", "Ta", "Ta", "Ta", "Ta", "Ta", "Ta", "Ta", "Se", "Se", "Se", "Se", "Se", "Se", "Se", "Se", "Se", "Se", "Se", "Se", "Se"], "positions_A": [[6.19, 10.277, 24.162], [6.191, 10.28, 21.735], [6.19, 12.622, 25.422], [6.182, 12.615, 20.463], [4.16, 13.793, 24.156], [4.155, 13.789, 21.728], [4.152, 16.146, 25.402], [4.14, 16.142, 20.485], [2.117, 17.324, 24.148], [2.108, 17.33, 21.72], [2.135, 19.667, 25.411], [2.13, 19.684, 20.47], [10.264, 10.279, 24.147], [10.27, 10.286, 21.719], [10.263, 12.622, 25.413], [10.268, 12.626, 20.452], [8.224, 13.78, 24.152], [8.225, 13.771, 21.724], [8.22, 16.131, 25.407], [8.223, 16.115, 20.476], [6.192, 17.309, 24.149], [6.193, 17.304, 21.722], [6.198, 19.658, 25.404], [6.216, 19.659, 20.482], [14.331, 10.281, 24.158], [14.339, 10.28, 21.73], [14.317, 12.626, 25.416], [14.319, 12.622, 20.463], [12.29, 13.801, 24.147], [12.289, 13.804, 21.718], [12.284, 16.144, 25.414], [12.276, 16.149, 20.454], [10.25, 17.313, 24.154], [10.25, 17.308, 21.726], [10.257, 19.656, 25.422], [10.267, 19.655, 20.469], [-0.033, 0.003, 17.02], [3.241, 0.833, 16.939], [0.932, 3.272, 16.907], [-1.37, 5.708, 16.847], [-3.768, 8.072, 16.884], [6.546, 1.617, 16.937], [4.21, 4.077, 16.94], [1.886, 6.541, 16.914], [-0.519, 8.964, 16.847], [9.852, 2.427, 17.006], [7.505, 4.83, 16.956], [5.148, 7.316, 16.936], [2.797, 9.767, 17.003], [1.301, 1.281, 15.264], [4.703, 2.165, 15.267], [2.325, 4.622, 15.252], [0.067, 7.083, 15.199], [-2.459, 9.528, 15.225], [8.051, 2.929, 15.262], [5.644, 5.454, 15.269], [3.278, 7.972, 15.251], [1.024, 10.298, 15.24], [-1.015, 3.71, 15.241], [-3.325, 6.124, 15.227], [6.522, 8.757, 15.262], [10.29, 0.537, 15.271], [-0.037, 0.008, 13.521], [3.24, 0.864, 13.569], [0.935, 3.259, 13.599], [-1.389, 5.687, 13.576], [-3.787, 8.088, 13.583], [6.542, 1.632, 13.585], [4.22, 4.072, 13.598], [1.919, 6.522, 13.544], [-0.509, 8.984, 13.576], [9.838, 2.41, 13.516], [7.478, 4.82, 13.553], [5.158, 7.31, 13.594], [2.82, 9.771, 13.508], [-0.469, 1.895, 10.446], [2.813, 2.707, 10.446], [0.469, 5.144, 10.446], [-1.876, 7.58, 10.446], [-4.22, 10.017, 10.446], [6.096, 3.519, 10.446], [3.751, 5.956, 10.446], [1.407, 8.392, 10.446], [5.158, 0.271, 10.446], [9.378, 4.332, 10.446], [7.034, 6.768, 10.446], [4.689, 9.205, 10.446], [8.44, 1.083, 10.446], [1.407, 1.354, 8.768], [4.689, 2.166, 8.768], [2.344, 4.602, 8.768], [0.0, 7.039, 8.768], [-2.344, 9.475, 8.768], [7.971, 2.978, 8.768], [5.627, 5.414, 8.768], [3.282, 7.851, 8.768], [0.938, 10.288, 8.768], [-0.938, 3.79, 8.768], [-3.282, 6.227, 8.768], [6.565, 8.663, 8.768], [10.316, 0.541, 8.768], [-0.469, 1.895, 7.079], [2.813, 2.707, 7.079], [0.469, 5.144, 7.079], [-1.876, 7.58, 7.079], [-4.22, 10.017, 7.079], [6.096, 3.519, 7.079], [3.751, 5.956, 7.079], [1.407, 8.392, 7.079], [5.158, 0.271, 7.079], [9.378, 4.332, 7.079], [7.034, 6.768, 7.079], [4.689, 9.205, 7.079], [8.44, 1.083, 7.079]]}}], "notes_on_the_results": {"notes": ["in the first cell, the contact's top layer has distorted, by up to 0.10 Å, as in a charge density wave that fits this cell or by the sheet's pull, while the slab's bottom was held flat, so the barriers and the step in the vacuum level include any change that this makes in the contact", "in the second cell, the contact's top layer has distorted, by up to 0.12 Å, as in a charge density wave that fits this cell or by the sheet's pull, while the slab's bottom was held flat, so the barriers and the step in the vacuum level include any change that this makes in the contact"]}, "run_times": ["starting structure from the learned potential PET-MAD, 2 runs (36 to 114 atoms): 20 to 41 s each on 16 vCPUs (AMD EPYC).", "r²SCAN+rVV10 relaxation in our DFT code (36 atoms): 228 s on 16 vCPUs (AMD EPYC).", "r²SCAN+rVV10 single point in our DFT code (36 atoms): 88 s on 16 vCPUs (AMD EPYC).", "r²SCAN+rVV10 single points on the whole and its two parts in our DFT code (36 atoms): 68 s on 16 vCPUs (AMD EPYC).", "r²SCAN+rVV10 relaxation in our DFT code (114 atoms): 2,253 s on 60 vCPUs (AMD EPYC).", "r²SCAN+rVV10 single point in our DFT code (114 atoms): 152 s on 60 vCPUs (Intel Xeon).", "r²SCAN+rVV10 single points on the whole and its two parts in our DFT code (114 atoms): 383 s on 60 vCPUs (AMD EPYC)."]}